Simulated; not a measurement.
{"formula": "FeAu5", "space_group": "P-62m", "property": "Bader charges", "method": {"name": "r²SCAN, with Bader's analysis of the density", "program": "our DFT code", "known_error": "In our tests on over 100 crystals, our DFT code's and VASP's mean charges of an element differed by 0.01 e in the median, and by about 0.3 e at most, in perchlorates, where our DFT code's match a calculation with all the electrons."}, "notes": ["Sites are numbered by element in the order of the structure's list, and are given only where an element's atoms differ by 0.05 e or more.", "A Bader charge is not an oxidation state: in a salt it's usually smaller, and in an alloy it also counts how the atoms share the space.", "Our own script averages the atoms' charges, and gives any maximum of the density on a bond between two like atoms of a non-metal or metalloid to those atoms.", "Electrons between the atoms, as in an electride, count as an atom's unless the density has a maximum there.", "The values leave out spin–orbit coupling.", "The remaining notes are on the crystal's structure and ground state.", "r²SCAN puts the magnetic metals Cr, Fe and Co too low in energy beside many of their compounds, so one that has been made can seem unstable, most of all where that element is among its competing phases.", "r²SCAN can give a metal moments that are too large, or that the real one lacks, and can choose the wrong order."], "caution": "The crystal's structure or ground state is in some doubt; see the notes after the results.", "structure": {"cell": {"a": 4.927, "c": 4.816}, "sites": [["Fe", "1a", 0, 0, 0], ["Au", "2c", "1/3", "2/3", 0], ["Au", "3g", 0.326, 0, 0.5]], "relaxed_in": "r²SCAN", "starting_structure": "a calculated one from the Alexandria database"}, "values": {"mean_charges_e": {"Fe": 0.89, "Au": -0.18}, "charges_of_unlike_sites_e": {"Au1": -0.27, "Au2": -0.12}, "mean_basin_volumes_Å3": {"Fe": 11.4, "Au": 18.0}}, "ground_state": {"method": "r²SCAN", "program": "our DFT code", "energy_above_hull_meV_per_atom": 64, "magnetic_order": "ferromagnetic", "kind_of_order_is_decided_in_this_method": false}, "notes_on_the_results": {"notes": ["The remaining notes are on the crystal's structure and ground state.", "The magnetic order is undecided, since the lowest states are too close to rank with confidence."]}, "run_times": {"this_property": ["Our DFT code, r²SCAN single point with Bader charges (6 atoms, 10×10×10 k-mesh, spin-polarised): 3.4 min on 4 vCPUs (Intel Xeon)."]}}